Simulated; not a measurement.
{"formula": "SrPaCl6", "space_group": "R-3", "property": "relaxed structure and formation energy", "method": {"name": "r²SCAN+rVV10", "program": "dft", "known_error": "On compounds of Pa to Cm in our tests, with or without rVV10, it missed over 50 measured formation enthalpies by 0.07 to 0.08 eV per atom and 147 volumes by 2.2% on average. Its competing phases and elements may have used any of our builds. Put on one zero, their energies agreed within 0.13 meV per atom in nine of ten, but about one magnetic run in fifty ended in another state."}, "notes": ["The values with spin–orbit coupling rest on a further run, with no atom moved and the spins started along c. All the others leave it out. With Pa to Cm we haven't tested the coupling's effect on the formation energy against measurement, and it can differ much between functionals and between programs.", "The hull is built from a list of measured and predicted phases of these elements, in the same method. Most of those were relaxed by a learned potential and then loosely by DFT, which in a few left the potential's cell as it was.", "In our tests the cohesive energies of Th to Cm missed by up to 1 eV per atom.", "Our list of phases has no other structure of this formula, so none was compared.", "Few compounds of Pa have been made, so a missing competing phase is likelier than usual.", "A partly filled 5f shell has several states in r²SCAN, and a calculation can end in one that is up to 0.1 eV per atom above the lowest, with another gap and another ranking of the magnetic orders.", "The moments on protactinium are the spins alone, without the orbital moment, which opposes the spin and is usually as large or larger. The real moments on protactinium, and their order, may be quite different, or they may vanish.", "Protactinium has no stable isotope, so this crystal is radioactive.", "With spin–orbit coupling a gap in r²SCAN+rVV10 is usually too narrow, so it needn't be nearer the real one than the gap without.", "r²SCAN+rVV10 can choose the wrong magnetic order, or give one to a crystal that really has none."], "caution": "Some of these results are doubtful; see the notes after them.", "values": {"formation_energy_eV_per_atom": -2.495, "energy_above_hull_meV_per_atom": 40, "cohesive_energy_eV_per_atom": 4.58, "band_gap_eV": 1.28, "gap_is_direct": true, "least_direct_gap_eV": 1.28, "density_g_per_cm3": 3.6, "volume_Å3_per_atom": 30.62, "magnetic_order": "ferromagnetic", "kind_of_order_is_decided_in_this_method": false, "net_moment_μB_per_formula_unit": 1.0, "formation_energy_with_spin_orbit_eV_per_atom": -2.493, "band_gap_with_spin_orbit_eV": 1.06, "dimensions_of_bonding": 3, "is_polar": false, "nearest_neighbours_Å": {"Pa–Cl": 2.65, "Sr–Cl": 2.89}, "neighbours": {"Sr": "6 Cl at 2.89 Å [SrCl₆ octahedron]", "Pa": "6 Cl at 2.65 Å [PaCl₆ octahedron]", "Cl": "1 Pa at 2.65 Å and 1 Sr at 2.89 Å"}, "lowest_mixture_of_other_formulas": [{"formula": "PaCl4", "space_group": "I4_1/a", "share_of_atoms": 0.625, "formation_energy_eV_per_atom": -2.297, "structure_is_by_analogy": true}, {"formula": "SrCl2", "space_group": "Pnma", "share_of_atoms": 0.375, "formation_energy_eV_per_atom": -2.932, "structure_is_by_analogy": true}], "energy_above_that_mixture_meV_per_atom": 40}, "structure": {"cell": {"a": 6.671, "c": 19.072}, "sites": [["Sr", "3a", 0, 0, 0], ["Pa", "3b", 0, 0, 0.5], ["Cl", "18f", -0.0242, 0.3119, 0.5802]], "relaxed_in": "r²SCAN+rVV10", "before_relaxation": {"source": "a calculated one from the Alexandria database", "space_group": "R-3", "cell": {"a": 7.065, "c": 19.292}, "sites": [["Sr", "3a", 0, 0, 0], ["Pa", "3b", 0, 0, 0.5], ["Cl", "18f", 0.0094, 0.3121, 0.5797]]}}, "notes_on_the_results": {"notes": ["DFT reaches this structure both by itself and after a learned potential has taken the relaxation's first steps. No distortion of lower symmetry was looked for, except any that an order of spins or orbitals brings, so the crystal may be unstable against one.", "The lowest orders that were compared lie within 1 meV per magnetic atom of each other, so in this method the crystal would order only below about 10 K, if at all, unless other pairs of spins couple more strongly.", "Through its 6 Cl, Sr shares corners with 6 Pa. Through its 6 Cl, Pa shares corners with 6 Sr.", "The formation energy is relative to fcc Sr (ferromagnetic in r²SCAN+rVV10, unlike the real metal; the moments lower that metal by about 8 meV per Sr atom), tetragonal Pa and Cl₂ molecules.", "The PaCl₄ in the mixture lies 2 meV per atom below a measured form, which is in space group I4_1/amd (COD 4031206).", "The SrCl₂ in the mixture lies 9 meV per atom below a measured form, which is in space group Fm-3m (COD 1541509).", "The relaxed crystal is itself among the listed phases, one from Alexandria.", "The magnetic order is undecided, since the lowest states are too close to rank with confidence.", "The band gap is direct, at the zone-boundary point k = (0.5, 0, 0.5). Both edges of the gap belong to the majority spin. The valence bands are as high at Γ, to within 0.01 eV. r²SCAN puts the filled 5f levels of protactinium too high and the empty ones too low, so the real gap may be much wider than r²SCAN's, as it was by 1.5 to 2 eV in our tests of three dioxides. Here k is in the reciprocal axes of the conventional cell."]}, "run_times": {"relaxation_and_ground_state": ["The learned potential PET-MAD, first guess at the structure, which DFT may not use (8 atoms): 14 s on 4 vCPUs (AMD EPYC).", "r²SCAN+rVV10 single point, 7 runs: from 11 s (8 atoms, 50 k-points, spin-polarised, light settings) to 30 s (8 atoms, 196 k-points, spin-polarised) on 4 vCPUs (Intel Xeon), summing to 1.9 min.", "r²SCAN+rVV10 single point, 3 runs (16 atoms, spin-polarised): from 12 s (98 k-points) to 18 s (32 k-points, light settings) on 16 vCPUs (Intel Xeon), summing to 45 s.", "r²SCAN+rVV10 relaxation, 2 runs (8 atoms, spin-polarised): 30 s (25 k-points, 5 steps) and 41 s (50 k-points, 7 steps) on 4 vCPUs (Intel Xeon).", "r²SCAN+rVV10 single point with band energies, 3 runs (8 atoms, spin-polarised): from 17 s (196 k-points, bands at 42 k-points) to 27 s (196 k-points, bands at 10 k-points) on 4 vCPUs, summing to 64 s.", "r²SCAN+rVV10+SOC single point with band energies (8 atoms, 25 k-points, bands at 13 k-points): 25 s on 4 vCPUs (Intel Xeon 6975P-C).", "r²SCAN+rVV10+SOC single point with band energies (8 atoms, 25 k-points, with a search for the band edges over many further k-points): 12 s on 16 vCPUs (AMD EPYC).", "Together these used 35 vCPU-minutes."]}}